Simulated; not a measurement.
{"capacitor": "A film of polar (Pca2₁) Hf₀.₅Zr₀.₅O₂ (111), 6 cation planes thick, at the polar bulk's lattice, between Ru(0001) electrodes, with 1/2 N added for each outermost cation at the top face", "model": "It's a periodic stack at 0 K, which starts as one domain with abrupt, coherent interfaces, though the search may move their outermost anions. One slab of the electrode joins the film's top to the next image's bottom, which shorts the capacitor. The cell's area is 45.3 Å², each plane has 4 of the film's cations, and the electrodes are strained onto it. The alloy is one ordered arrangement, with the same composition in every layer, so its gap can differ from a random alloy's. Unless a change is named, the film starts stoichiometric, with each face ending in a whole plane of O, one for each outermost cation. Its polar axis is at about 55° to its normal. Polarisation is counted from the cubic fluorite's, with every O kept between its two planes of cations.", "method": "Plane-wave PAW DFT in VASP 6.6.1 at 520 eV, with 4 irreducible k-points, Gaussian smearing of 0.15 eV and no spin. For each face the learned potential PET-MAD proposed structures, from a basin-hopping search of the registry and the outermost atoms' places, at one orientation of the electrode. Where it found several low ones, they were ranked by three DFT steps each, in a film of 4 cation planes whose middle was held as in the bulk. The whole stack's atoms and its third cell vector were then relaxed in r²SCAN+rVV10, with PET-MAD proposing the steps. Every other method is a single point on that structure. A barrier is the distance from the Fermi level to the film's band edge, extrapolated to its outermost cations along the straight line of the electrostatic potential at its middle's atoms, whose slope is the field. In a polar (001) fluorite that line is fitted with a tail from each face, which falls to 31% a plane, so its field is the one that the middle would have without the faces' distortions. r²SCAN+rVV10's edges are those of a crystal that repeats the film's middle, on a Γ-centred mesh and without spin–orbit coupling. Each other method's edges are those, moved by its difference from r²SCAN+rVV10 in the bulk. r²SCAN+rVV10, PBEsol, LDA and RPBE, whose gaps are too small, are each self-consistent in the whole stack, as is TASK, whose gap is wider. The values with HSE06's edges keep r²SCAN+rVV10's potential and Fermi level in the stack. The polarisation is the Berry phase of the crystal that repeats the middle, and the displacement field adds the electrons' response to the film's field, by PBEsol's optical permittivity. A layer's offset is null where it lacks a fifth or more of the bulk's anions. A contact is a pair within 1.2 times the sum of its covalent radii, and isn't a bond where anions lie between two metals.", "known_errors": "These ideal interfaces miss our marks against measured ones, which are rough, oxidised and full of defects. Our 52 barriers with HSE06's edges are a mean of 0.6 eV (28%) off, counting three that we couldn't calculate as wholly wrong, and their changes between electrodes 0.47 eV (94%), with 71% of signs right. In GaN the Fermi level always came out too near the valence band, by up to 1.2 eV. In our own tests, HSE06 in the whole stack differed from its edges alone by a mean of 0.15 eV, and by up to 0.7 (25%). An electrode twice as thick moved two stacks' barriers by up to 0.07 eV (3%), and Quantum ESPRESSO matched VASP's PBEsol barriers to a mean of 0.01 eV (under 1%). The barriers' changes on switching also miss our mark. Eight are a mean of 0.7 eV (130%) from measured ones, which is worse than guessing no change. SrRuO₃'s screening length on BaTiO₃ is 2.1 and 3.4 times two measured ones. An electrode twice as thick moved two stacks' changes by 0.05 eV (14 and 10%). The four built-in voltages that we checked against measurements were a mean of 1.3 V (about 190%) off, and two had the wrong sign. These energies have no measured values to be checked against. Faces of nearly the same energy can have very different barriers, and the search can miss a lower one. Between HfO₂, Hf₀.₅Zr₀.₅O₂ and ZrO₂ on one electrode, beyond the usual shift between those films, 30% of the barriers differed by over 0.25 eV (14% of their mean), and the worst by 2.5 eV, which can reverse the change on switching. So such a difference may come from the face that was found, and not from the film or electrode.", "numerical_checks": {"polarised_upwards": "The relaxation took 5 DFT points, and left a largest force of 0.020 eV/Å. A single point with spin ended with no moment over 0.05 µB. A finer k-mesh moves PBEsol's barriers by up to 0.016 eV (0.4% of its gap), and the voltage across the film from 0.277 to 0.291 V (by 5%).", "polarised_downwards": "The relaxation took 5 DFT points, and left a largest force of 0.016 eV/Å. A single point with spin ended with no moment over 0.05 µB. A finer k-mesh moves PBEsol's barriers by up to 0.006 eV (0.2% of its gap), and the voltage across the film from 0.071 to 0.082 V (by 16%)."}, "the_film's_bulk": {"lattice": "stress-free", "atoms_in_its_cell": 12, "that_cell's_r²SCAN+rVV10_edges_A": [5.245, 5.035, 5.057], "angles_deg": [90.0, 90.0, 90.0], "gaps_eV": {"r²SCAN+rVV10": 4.59, "PBEsol": 4.03, "LDA": 3.97, "RPBE": 4.14, "TASK": 5.33, "HSE06": 5.75}, "the_polar_phase's_r²SCAN+rVV10_polarisation_across_the_film_uC_per_cm2": 31.9, "its_PBEsol_optical_permittivity": 5.31}, "the_electrodes": {"crystal": "hcp Ru", "face": "Ru(0001)", "r²SCAN+rVV10_bulk_a_b_c_A": [2.699, 2.699, 4.255], "principal_strains_to_fit_the_film_percent": [2.6, -0.1], "atomic_planes": 6, "atoms_in_its_first_plane": {"Ru": 7}}, "on_switching": {"about": "Each polarity has its own lowest interfaces, so these include any change in their bonding or registry, which a real electrode may not follow. The effective screening length is ε₀ times the barrier's change over the displacement field's, and is negative where that bonding outweighs the imperfect screening.", "the_bottom_electrode": {"electron_barrier_with_the_polarisation_pointing_away_less_towards_it_eV": {"r²SCAN+rVV10": -0.16, "PBEsol": -0.15, "LDA": -0.14, "RPBE": -0.14, "TASK": -0.17, "the_methods_agree_in_sign": "yes", "PBEsol_on_a_finer_k-mesh": -0.14}, "r²SCAN+rVV10_effective_screening_length_A": -0.021}, "the_top_electrode": {"electron_barrier_with_the_polarisation_pointing_away_less_towards_it_eV": {"r²SCAN+rVV10": -0.05, "PBEsol": -0.06, "LDA": -0.05, "RPBE": -0.05, "TASK": -0.04, "the_methods_agree_in_sign": "too close to tell", "PBEsol_on_a_finer_k-mesh": -0.07}, "r²SCAN+rVV10_effective_screening_length_A": -0.006}, "built-in_voltage_as_the_top's_electron_barrier_less_the_bottom's_interpolated_to_no_displacement_field_V": {"r²SCAN+rVV10": 0.18, "PBEsol": 0.16, "LDA": 0.17, "RPBE": 0.16, "TASK": 0.21, "the_methods_agree_in_sign": "yes"}, "mean_of_the_two_electron_barriers_upwards_less_downwards_eV": {"r²SCAN+rVV10": -0.06, "PBEsol": -0.04, "LDA": -0.04, "RPBE": -0.05, "TASK": -0.07, "the_methods_agree_in_sign": "too close to tell"}, "energy_polarised_upwards_less_downwards_J_per_m2": {"r²SCAN+rVV10": -0.47, "PBEsol": -0.46, "LDA": -0.48, "RPBE": -0.37, "the_methods_agree_in_sign": "yes", "PBEsol_on_a_finer_k-mesh": -0.45}, "r²SCAN+rVV10_voltage_on_the_top_electrode_that_would_make_both_equally_stable_to_first_order_V": 0.69}, "what_the_change_does": {"about": "These are against the same capacitor with no change. The changed face was searched afresh, so they include any change in its reconstruction or registry, which can outweigh a small change's own effect. The N comes from N₂ at 0 K, with no zero-point energy or correction of the molecule's binding.", "without_the_change": "It stays polar, with 109% of the bulk's polarisation across its middle.", "polarised_upwards": {"outcome": "It stays polar, with 116% of the bulk's polarisation across its middle.", "shift_of_the_top's_electron_barrier_eV": {"r²SCAN+rVV10": 0.14, "PBEsol": 0.14, "LDA": 0.14, "RPBE": 0.13, "TASK": 0.16, "the_methods_agree_in_sign": "yes"}, "energy_of_the_change_eV_for_each_atom_added": {"r²SCAN+rVV10": -1.15, "PBEsol": -1.11, "LDA": -1.45, "RPBE": -0.42, "the_methods_agree_in_sign": "yes", "PBEsol_on_a_finer_k-mesh": -1.11}}, "polarised_downwards": {"outcome": "It stays polar, with 96% of the bulk's polarisation across its middle.", "shift_of_the_top's_electron_barrier_eV": {"r²SCAN+rVV10": 0.3, "PBEsol": 0.27, "LDA": 0.27, "RPBE": 0.27, "TASK": 0.34, "the_methods_agree_in_sign": "yes"}, "energy_of_the_change_eV_for_each_atom_added": {"r²SCAN+rVV10": -0.49, "PBEsol": -0.46, "LDA": -0.77, "RPBE": 0.1, "the_methods_agree_in_sign": "no", "PBEsol_on_a_finer_k-mesh": -0.48}}}, "polarised_upwards": {"outcome": "It stays polar, with 116% of the bulk's polarisation across its middle.", "between_the_outermost_cation_planes_A": 14.72, "barriers_at_the_bottom_and_top_eV": {"HSE06's edges on r²SCAN+rVV10's line-up": {"for_electrons": [2.29, 2.59], "for_holes": [3.46, 3.17]}, "r²SCAN+rVV10": {"for_electrons": [1.87, 2.16], "for_holes": [2.72, 2.43]}, "PBEsol": {"for_electrons": [1.6, 1.88], "for_holes": [2.42, 2.14]}, "LDA": {"for_electrons": [1.55, 1.83], "for_holes": [2.42, 2.15]}, "RPBE": {"for_electrons": [1.67, 1.94], "for_holes": [2.47, 2.2]}, "TASK": {"for_electrons": [2.24, 2.56], "for_holes": [3.09, 2.77]}, "PBEsol_on_a_finer_k-mesh": {"for_electrons": [1.61, 1.9], "for_holes": [2.42, 2.13]}}, "upward_field_in_the_film_MV_per_cm": {"r²SCAN+rVV10": 2.0, "PBEsol": 1.9, "LDA": 1.9, "RPBE": 1.8, "TASK": 2.2}, "r²SCAN+rVV10_in_the_middle": {"upward_polarisation_of_its_structure_at_no_field_uC_per_cm2": 36.9, "upward_displacement_field_uC_per_cm2": 37.9, "strain_across_the_film_percent": -0.1}, "r²SCAN+rVV10_cation_planes_from_the_bottom": {"height_A": [0.0, 2.96, 5.91, 8.86, 11.8, 14.72], "cations'_offset_above_their_layer's_anions_A": [0.17, 0.19, 0.19, 0.19, 0.19, 0.23], "that_offset_in_the_bulk_A": [0.17, 0.17, 0.17, 0.17, 0.17, 0.17], "states_at_the_Fermi_level_per_eV_and_cation": [0.077, 0.0044, 0.00021, 0.00014, 0.0029, 0.059], "cations'_mean_Bader_charge_e": [2.57, 2.67, 2.67, 2.67, 2.67, 2.58]}, "r²SCAN+rVV10_interfaces": {"bottom": {"outermost_cations_to_the_electrode's_first_plane_A": 2.89, "that_plane's_buckling_A": 0.15, "outermost_non-metals'_heights_beyond_those_cations_A": {"O": [0.73, 0.81, 0.84, 0.98]}, "contacts_from_the_film_to_the_electrode": [{"pair": "O–Ru", "per_nm2": 11.0, "shortest_and_mean_A": [1.98, 2.18]}, {"pair": "Zr–Ru", "per_nm2": 17.7, "shortest_and_mean_A": [2.97, 3.45]}, {"pair": "Hf–Ru", "per_nm2": 15.5, "shortest_and_mean_A": [2.99, 3.43]}], "Bader_charge_of_the_electrode's_nearer_half_e_per_nm2": 1.41, "outermost_non-metals'_mean_Bader_charges_e": {"O": -1.24}, "search": "Of 192 structures relaxed on PET-MAD, no other was distinct and low enough to try in DFT."}, "top": {"outermost_cations_to_the_electrode's_first_plane_A": 2.9, "that_plane's_buckling_A": 0.16, "outermost_non-metals'_heights_beyond_those_cations_A": {"N": [1.62, 1.78], "O": [-0.59, 0.72, 0.79, 0.95]}, "contacts_from_the_film_to_the_electrode": [{"pair": "N–Ru", "per_nm2": 13.3, "shortest_and_mean_A": [1.92, 2.01]}, {"pair": "O–Ru", "per_nm2": 6.6, "shortest_and_mean_A": [2.18, 2.19]}, {"pair": "Hf–Ru", "per_nm2": 15.5, "shortest_and_mean_A": [2.87, 3.42]}, {"pair": "Zr–Ru", "per_nm2": 13.3, "shortest_and_mean_A": [3.0, 3.38]}], "Bader_charge_of_the_electrode's_nearer_half_e_per_nm2": 3.47, "outermost_non-metals'_mean_Bader_charges_e": {"N": -1.14, "O": -1.27}, "search": "PET-MAD relaxed 192 structures, and DFT tried 4. In J/m² over the chosen one they had 0.00, 0.06, 0.12, 0.25 in r²SCAN+rVV10, roughly, and 0.00, 0.09, 0.15, 0.21 on PET-MAD."}}, "r²SCAN+rVV10_structure": {"formula": "O48Hf12Zr12N2Ru42", "cell_A": [[-3.486, 6.227, 0.0], [-7.27, 0.0, 0.0], [-1.618, 2.555, 30.972]], "only_these_atoms_are_printed": "those from 0.7 Å inside the outermost cations' planes to 3.7 Å outside", "atoms_x_y_z_A": "Ru -7.84 4.68 -2.95; Ru -5.81 2.92 -2.94; Ru -3.79 1.13 -2.92; Ru -6.31 0.35 -2.91; Ru -1.17 1.98 -2.88; Ru -3.26 3.81 -2.84; Ru -5.31 5.57 -2.80; O -7.81 4.46 -0.98; O -1.07 1.63 -0.84; O -5.63 1.08 -0.81; O -3.28 4.19 -0.73; O -5.45 5.34 -0.44; Hf -3.52 6.20 -0.11; Zr -5.18 3.19 -0.06; Zr -7.33 6.21 -0.03; Hf -8.94 3.23 0.20; O -3.51 2.01 0.52; O -5.02 5.50 14.13; O -8.60 3.70 14.14; Hf -6.73 4.37 14.61; Zr -3.19 4.32 14.66; Zr -0.99 1.34 14.70; Hf -4.77 1.38 14.91; O -6.63 0.12 15.44; O -2.78 1.81 15.52; O -4.92 3.45 15.67; N -7.38 5.59 16.34; N -7.83 2.75 16.51; Ru -1.92 1.67 17.54; Ru -8.47 4.34 17.55; Ru -10.53 6.07 17.57; Ru -3.99 3.45 17.65; Ru -5.89 5.26 17.67; Ru -6.35 2.49 17.70; Ru -4.45 0.77 17.70"}}, "polarised_downwards": {"outcome": "It stays polar, with 96% of the bulk's polarisation across its middle.", "between_the_outermost_cation_planes_A": 14.74, "barriers_at_the_bottom_and_top_eV": {"HSE06's edges on r²SCAN+rVV10's line-up": {"for_electrons": [2.46, 2.54], "for_holes": [3.28, 3.2]}, "r²SCAN+rVV10": {"for_electrons": [2.03, 2.12], "for_holes": [2.55, 2.46]}, "PBEsol": {"for_electrons": [1.75, 1.82], "for_holes": [2.26, 2.19]}, "LDA": {"for_electrons": [1.69, 1.77], "for_holes": [2.27, 2.19]}, "RPBE": {"for_electrons": [1.82, 1.89], "for_holes": [2.31, 2.23]}, "TASK": {"for_electrons": [2.41, 2.52], "for_holes": [2.9, 2.79]}, "PBEsol_on_a_finer_k-mesh": {"for_electrons": [1.75, 1.83], "for_holes": [2.26, 2.18]}}, "upward_field_in_the_film_MV_per_cm": {"r²SCAN+rVV10": 0.6, "PBEsol": 0.5, "LDA": 0.5, "RPBE": 0.5, "TASK": 0.8}, "r²SCAN+rVV10_in_the_middle": {"upward_polarisation_of_its_structure_at_no_field_uC_per_cm2": -30.7, "upward_displacement_field_uC_per_cm2": -30.4, "strain_across_the_film_percent": 0.0}, "r²SCAN+rVV10_cation_planes_from_the_bottom": {"height_A": [0.0, 2.93, 5.88, 8.83, 11.79, 14.74], "cations'_offset_above_their_layer's_anions_A": [-0.21, -0.16, -0.17, -0.17, -0.16, -0.17], "that_offset_in_the_bulk_A": [-0.17, -0.17, -0.17, -0.17, -0.17, -0.17], "states_at_the_Fermi_level_per_eV_and_cation": [0.11, 0.0053, 0.00029, 0.00011, 0.0016, 0.032], "nearest_phase_of_each_layer": ["polar downwards, but distorted", "polar downwards", "polar downwards", "polar downwards", "polar downwards", "polar downwards"], "cations'_mean_Bader_charge_e": [2.53, 2.67, 2.67, 2.67, 2.67, 2.63]}, "r²SCAN+rVV10_interfaces": {"bottom": {"outermost_cations_to_the_electrode's_first_plane_A": 2.82, "that_plane's_buckling_A": 0.15, "outermost_non-metals'_heights_beyond_those_cations_A": {"O": [-0.27, 0.66, 0.76, 0.8]}, "contacts_from_the_film_to_the_electrode": [{"pair": "O–Ru", "per_nm2": 6.6, "shortest_and_mean_A": [2.05, 2.09]}, {"pair": "Zr–Ru", "per_nm2": 17.7, "shortest_and_mean_A": [2.96, 3.41]}, {"pair": "Hf–Ru", "per_nm2": 13.3, "shortest_and_mean_A": [3.01, 3.31]}], "Bader_charge_of_the_electrode's_nearer_half_e_per_nm2": -0.65, "outermost_non-metals'_mean_Bader_charges_e": {"O": -1.27}, "search": "PET-MAD relaxed 192 structures, and DFT tried 4. In J/m² over the chosen one they had 0.00, 0.05, 0.06, 0.30 in r²SCAN+rVV10, roughly, and 0.00, 0.02, 0.09, 0.31 on PET-MAD."}, "top": {"outermost_cations_to_the_electrode's_first_plane_A": 3.09, "that_plane's_buckling_A": 0.28, "outermost_non-metals'_heights_beyond_those_cations_A": {"N": [2.06, 2.1], "O": [0.61, 0.69, 1.02, 1.35]}, "contacts_from_the_film_to_the_electrode": [{"pair": "N–Ru", "per_nm2": 13.3, "shortest_and_mean_A": [1.89, 1.95]}, {"pair": "O–Ru", "per_nm2": 8.8, "shortest_and_mean_A": [2.17, 2.26]}, {"pair": "Hf–Ru", "per_nm2": 13.3, "shortest_and_mean_A": [3.07, 3.49]}, {"pair": "Zr–Ru", "per_nm2": 13.3, "shortest_and_mean_A": [3.3, 3.56]}], "Bader_charge_of_the_electrode's_nearer_half_e_per_nm2": 5.12, "outermost_non-metals'_mean_Bader_charges_e": {"N": -1.01, "O": -1.25}, "search": "PET-MAD relaxed 192 structures, and DFT tried 4. In J/m² over the chosen one they had 0.00, 0.08, 0.15, 0.13 in r²SCAN+rVV10, roughly, and 0.00, 0.05, 0.06, 0.08 on PET-MAD."}}, "r²SCAN+rVV10_structure": {"formula": "O48Hf12Zr12N2Ru42", "cell_A": [[-3.486, 6.227, 0.0], [-7.27, 0.0, 0.0], [0.906, 2.608, 31.117]], "only_these_atoms_are_printed": "those from 0.7 Å inside the outermost cations' planes to 3.7 Å outside", "atoms_x_y_z_A": "Ru -8.12 2.14 -2.88; Ru -2.83 3.87 -2.84; Ru -6.03 0.38 -2.84; Ru -5.44 2.98 -2.83; Ru -3.38 1.27 -2.81; Ru -7.57 4.82 -2.79; Ru -4.77 5.78 -2.72; O -5.68 2.78 -0.80; O -7.75 4.50 -0.76; O -4.19 6.03 -0.66; Hf -5.84 4.79 -0.08; Zr -9.65 4.86 -0.06; Zr -7.48 1.89 0.00; Hf -3.99 1.90 0.14; O -2.09 2.64 0.27; O -5.69 0.66 0.56; O -7.31 4.19 14.15; Hf -1.77 2.97 14.64; Zr -5.56 3.01 14.68; Zr -6.88 6.16 14.76; O -5.16 0.87 14.86; Hf -10.67 6.23 14.87; O -5.09 5.02 15.35; O -7.33 1.99 15.43; O -9.72 4.61 15.75; O -2.63 1.63 16.09; N -7.26 4.90 16.80; N -5.07 2.81 16.83; Ru -5.53 4.54 17.67; Ru -10.22 5.39 17.80; Ru -6.30 1.69 17.81; Ru -3.44 2.61 17.85; Ru -1.51 0.98 17.87; Ru -8.28 3.60 17.87; Ru -4.20 0.11 17.95"}}, "run_times": ["r²SCAN+rVV10 relaxation of the film's bulk crystal in VASP (12 atoms): 830 s on 32 vCPUs (AMD EPYC).", "r²SCAN+rVV10, PBEsol, LDA, RPBE, TASK band edges of the film's bulk crystal in VASP (12 atoms): 117 s on 32 vCPUs (AMD EPYC).", "HSE06 band edges of the film's bulk crystal in VASP (12 atoms): 3,415 s on 32 vCPUs (AMD EPYC).", "r²SCAN+rVV10 Berry phases and PBEsol optical permittivity of the film's bulk crystal in VASP (12 atoms): 938 s on 32 vCPUs (AMD EPYC).", "r²SCAN+rVV10 relaxation of an electrode's bulk crystal in VASP (2 atoms): 217 s on 16 vCPUs (AMD EPYC).", "r²SCAN+rVV10 relaxation and single points of a molecule in VASP (2 atoms): 178 s on 16 vCPUs (AMD EPYC).", "search for an interface's structure with the learned potential PET-MAD, 4 runs (78 to 80 atoms): 348 to 617 s each on 32 vCPUs (AMD EPYC, Intel Xeon).", "first relaxation of a capacitor with the learned potential PET-MAD, 15 runs (90 to 116 atoms): 13 to 31 s each on 8 vCPUs (AMD EPYC, Intel Xeon).", "r²SCAN+rVV10 relaxation of a capacitor in VASP, with steps from PET-MAD, 15 runs (90 to 116 atoms): 1,007 to 3,104 s each on 32 vCPUs (AMD EPYC, Intel Xeon).", "r²SCAN+rVV10 single point of a capacitor in VASP, with Bader charges by critic2, 3 runs (114 to 116 atoms): 701 to 1,650 s each on 32 vCPUs (AMD EPYC, Intel Xeon).", "PBEsol, LDA, RPBE single points of a capacitor in VASP, 3 runs (114 to 116 atoms): 765 to 1,245 s each on 32 vCPUs (AMD EPYC).", "PBEsol single point of a capacitor in VASP, 3 runs (114 to 116 atoms): 691 to 1,480 s each on 32 vCPUs (AMD EPYC, Intel Xeon).", "r²SCAN+rVV10 single point of a capacitor with spin in VASP, 3 runs (114 to 116 atoms): 1,817 to 2,471 s each on 32 vCPUs (AMD EPYC, Intel Xeon).", "TASK single point of a capacitor in VASP, 3 runs (114 to 116 atoms): 727 to 1,506 s each on 32 vCPUs (AMD EPYC, Intel Xeon).", "r²SCAN+rVV10 band edges and Berry phase of a crystal that repeats the film's middle in VASP, 3 runs (12 atoms): 73 to 102 s each on 32 vCPUs (AMD EPYC)."]}